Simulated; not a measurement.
{"formula": "SmZn3", "space_group": "Pnma", "property": "relaxed structure and formation energy", "method": {"name": "r²SCAN", "program": "our DFT code", "known_error": "On compounds of trivalent lanthanides with 4f in the core in our tests, it missed measured volumes by 1.5% and five formation enthalpies by 0.1 eV per atom on average. Its competing phases and elements may have used one too. Put on one zero, their energies agreed within 0.13 meV per atom in nine of ten, but about one magnetic run in fifty ended in another state."}, "notes": ["The hull is built from a list of measured and predicted phases of these elements, in the same method. Most of those were relaxed by a learned potential and then loosely by DFT, which in a few left the potential's cell as it was.", "The states at the Fermi level are averaged over about 0.1 eV.", "A label such as Zn1 counts that element's sites, in the structure's order.", "The formation energy is relative to rhombohedral Sm and hcp Zn.", "Sm is calculated as trivalent, with its 4f electrons held in the core, so their moment and levels are left out. Its PAW file is pslibrary's, regenerated with an added f projector that was set by agreement with VASP.", "Holding 4f in the core leaves false steps in formation energy from one lanthanide to the next. The energy above the hull mostly cancels these steps. A frozen 4f shell overstates the lanthanides' contraction. In our r²SCAN tests against measured cells, insulators' volumes were typically 2% too large with Pr or Nd and 1 to 2% too small with Dy to Tm, against 0.5% too large with Y, La or Lu."], "values": {"formation_energy_eV_per_atom": -0.399, "energy_above_hull_meV_per_atom": 0, "band_gap_eV": 0.0, "states_at_fermi_level_per_eV_per_atom": 0.48, "unenhanced_sommerfeld_coefficient_mJ_per_K2_per_mol_of_atoms": 1.13, "density_g_per_cm3": 7.69, "volume_Å3_per_atom": 18.7, "magnetic_order_without_4f_moments": "none", "dimensions_of_bonding": 3, "is_polar": false, "nearest_neighbours_Å": {"Zn–Zn": 2.55, "Sm–Zn": 3.02}, "neighbours": {"Sm": "14 Zn at 3.02 to 3.48 Å and 2 Sm at 3.84 Å", "Zn1": "5 Zn at 2.55 to 2.88 Å and 5 Sm (2 at 3.02, 1 at 3.19 and 2 at 3.24 Å)", "Zn2": "6 Zn at 2.59 to 2.88 Å and 4 Sm (3 at 3.02 and 1 at 3.16 Å)", "Zn3": "7 Zn at 2.55 to 3.13 Å and 5 Sm (2 at 3.10, 1 at 3.14 and 2 at 3.48 Å)"}, "lowest_mixture_of_other_formulas": [{"formula": "SmZn4", "space_group": "Cmcm", "share_of_atoms": 0.625, "formation_energy_eV_per_atom": -0.377, "structure_is_by_analogy": true}, {"formula": "SmZn2", "space_group": "Imma", "share_of_atoms": 0.375, "formation_energy_eV_per_atom": -0.43, "structure_is_from": "the Materials Project"}], "energy_above_that_mixture_meV_per_atom": -2}, "structure": {"cell": {"a": 6.689, "b": 4.429, "c": 10.096}, "sites": [["Sm", "4c", 0.218, 0.25, 0.1566], ["Zn", "4c", 0.0893, 0.25, 0.8521], ["Zn", "4c", 0.2751, 0.25, 0.4534], ["Zn", "4c", 0.4654, 0.25, 0.8928]], "relaxed_in": "r²SCAN", "before_relaxation": {"source": "a calculated one from the Materials Project", "space_group": "Pnma", "cell": {"a": 6.702, "b": 4.437, "c": 10.087}, "sites": [["Sm", "4c", 0.2176, 0.25, 0.1579], ["Zn", "4c", 0.0887, 0.25, 0.8526], ["Zn", "4c", 0.2778, 0.25, 0.4541], ["Zn", "4c", 0.466, 0.25, 0.8944]]}}, "notes_on_the_results": {"notes": ["DFT reaches this structure both by itself and after a learned potential has taken the relaxation's first steps. No distortion of lower symmetry was looked for, except any that an order of spins or orbitals brings, so the crystal may be unstable against one.", "Another structure of this formula, one built by analogy with a form of CeZn₃, in space group Cmcm, lies 4 meV per atom above the crystal, which counts as a tie, and has nearly the same volume.", "The relaxed crystal is itself among the listed phases, one from the Materials Project, and the Materials Project or the COD lists a sample in its space group.", "No lower state came from starting with parallel or opposed spins."]}, "run_times": {"relaxation_and_ground_state": ["The learned potential PET-OMat, first guess at the structure, which DFT may not use (16 atoms): 9 s on 4 vCPUs (Intel Xeon).", "Our DFT code, r²SCAN single point, 4 runs (16 atoms): from 14 s (120 k-points, light settings) to 34 s (36 k-points, spin-polarised) on 4 vCPUs (AMD EPYC), summing to 94 s.", "Our DFT code, r²SCAN single point, 9 runs: from 11 s (16 atoms, 120 k-points, spin-polarised, light settings) to 25 s (32 atoms, 60 k-points, spin-polarised, light settings) on 16 vCPUs (AMD EPYC), summing to 2.5 min.", "Our DFT code, r²SCAN relaxation, 3 runs (16 atoms): from 6 s (48 k-points, 3 steps) to 21 s (288 k-points, 4 steps) on 16 vCPUs (AMD EPYC), summing to 42 s.", "Our DFT code, r²SCAN single point with band energies (16 atoms, 168 k-points, bands at 162 k-points): 22 s on 16 vCPUs (AMD EPYC).", "Together these used 63 vCPU-minutes."]}}